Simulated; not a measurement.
{"formula": "C13H9N3O2", "space_group": "P2_1", "property": "spin–orbit splittings at the band edges", "method": {"name": "r²SCAN with spin–orbit coupling", "program": "dft", "known_error": "In our tests on 11 semiconductors with no atom heavier than tellurium, r²SCAN's split-off energies were typically 5% under the measured ones (in Carrier and Wei, arXiv:cond-mat/0403409), while its gaps are usually too narrow, and its spin splittings have had only one test against measurement (Sakano et al., arXiv:1205.3005)."}, "notes": ["The bands, and so the gap, were made self-consistent with spin–orbit coupling, with no atom moved.", "Coordinates of k are in the reciprocal axes of the conventional cell."], "caution": "The crystal's structure or ground state is in some doubt; see the notes after the results.", "structure": {"cell": {"a": 7.477, "b": 7.032, "c": 9.941, "beta": 103.02}, "sites": [["C", "2a", 0.0114, -0.0004, 0.01], ["C", "2a", 0.0281, 0.5874, 0.4214], ["C", "2a", 0.0601, 0.5, 0.3011], ["C", "2a", 0.048, 0.9683, 0.1514], ["C", "2a", 0.1423, 0.9586, 0.9344], ["C", "2a", 0.1623, 0.1318, 0.6115], ["C", "2a", 0.1736, 0.6176, 0.5354], ["C", "2a", 0.2194, 0.9032, 0.2214], ["C", "2a", 0.2333, 0.4325, 0.2936], ["C", "2a", 0.312, 0.8873, 0.0061], ["C", "2a", 0.3468, 0.5583, 0.5263], ["C", "2a", 0.353, 0.8643, 0.1485], ["C", "2a", 0.3752, 0.4658, 0.4073], ["H", "2a", 0.0588, 0.4976, 0.7936], ["H", "2a", 0.1187, 0.5598, 0.0422], ["H", "2a", 0.1522, 0.6873, 0.6276], ["H", "2a", 0.2427, 0.2008, 0.5479], ["H", "2a", 0.2586, 0.3606, 0.2034], ["H", "2a", 0.2485, 0.8797, 0.332], ["H", "2a", 0.4617, 0.5817, 0.6128], ["H", "2a", 0.4869, 0.8089, 0.1983], ["H", "2a", 0.512, 0.4194, 0.4032], ["O", "2a", 0.401, 0.7318, 0.8279], ["O", "2a", 0.3881, 0.3586, 0.0115], ["N", "2a", 0.1063, 1.0008, 0.7932], ["N", "2a", 0.2406, 0.0822, 0.7387], ["N", "2a", 0.4511, 0.8234, 0.9344]], "relaxed_in": "r²SCAN+rVV10", "starting_structure": "a measured one from the Crystallography Open Database"}, "values": {"r²SCAN_gap_without_the_coupling_eV": 1.93, "r²SCAN_gap_with_the_coupling_eV": 1.93, "valence_top_at": "Γ", "conduction_bottom_at": "zone-boundary point k = (0.5, 0, −0.5)", "valence_spin_splitting_meV": 0, "valence_spin_splitting_coefficient_α_eV_Å": "under 0.05", "conduction_spin_splitting_meV": 0, "conduction_spin_splitting_coefficient_α_eV_Å": "under 0.05"}, "ground_state": {"method": "r²SCAN+rVV10", "program": "dft", "energy_above_hull_meV_per_atom": 371, "magnetic_order": "none"}, "notes_on_the_results": {"notes": ["Without the coupling, neither edge is a threefold level that lies clear of the other bands, so no split-off energy is given.", "Spins at the valence edge: the band's two branches lie within 1 meV of each other. Near Γ they have no splitting that is linear in k, or one with a coefficient under 0.05 eV Å.", "Spins at the conduction edge: the band's two branches lie within 1 meV of each other. Near the zone-boundary point k = (0.5, 0, −0.5) they have no splitting that is linear in k, or one with a coefficient under 0.05 eV Å.", "The remaining notes are on the crystal's structure and ground state.", "In our tests on crystals of molecules, so narrow a gap in r²SCAN+rVV10 was typically 25 to 40% narrower than HSE06's, which may itself be too narrow."]}, "run_times": {"this_property": ["r²SCAN single point, 2 runs (54 atoms): 8 s (18 k-points) and 18 s (72 k-points) on 16 vCPUs (Intel Xeon).", "r²SCAN single point with band energies, 2 runs (54 atoms, 18 k-points): 15 s (bands at 10 k-points) and 21 s (bands at 56 k-points) on 16 vCPUs (AMD EPYC).", "r²SCAN+SOC single point with band energies (54 atoms, 18 k-points, with a search for the band edges over many further k-points): 2.3 min on 16 vCPUs (AMD EPYC).", "Together these used 53 vCPU-minutes."]}}